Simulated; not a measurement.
{"formula": "LaMnFeC2", "space_group": "I-4m2", "property": "electric field gradients and quadrupole couplings", "method": {"name": "r²SCAN", "program": "dft", "known_error": "In our tests on 74 crystals, none a known magnet or with a U, 83 quadrupole couplings lay typically 10% from the measured ones, but small ones can be far off, and in four salts with nearly degenerate d orbitals Fe's Mössbauer splittings were mostly 1.6 to 3 times too large."}, "notes": ["The gradients are for atoms at rest. Vzz is the tensor's principal value of largest size. A coupling is the size of eQVzz/h, for the isotope's tabulated quadrupole moment Q (Stone, IAEA, INDC(NDS)-0833, 2021).", "The gradients are those of the magnetic state, whose order, uneven filling of the orbitals or slight distortion can give a site a gradient or an asymmetry that the structure's symmetry forbids. Where it makes a site's atoms differ, the largest is given. An NQR line leaves out the hyperfine field of that order, which would split it.", "The remaining notes are on the crystal's structure and ground state.", "r²SCAN puts the magnetic metals Cr, Fe and Co too low in energy beside many of their compounds, so one that has been made can seem unstable, most of all where that element is among its competing phases.", "r²SCAN can give a metal moments that are too large, or that the real one lacks, and can choose the wrong order."], "caution": "Some of these results are doubtful; see the notes after them.", "structure": {"cell": {"a": 3.391, "c": 10.97}, "sites": [["La", "2a", 0, 0, 0], ["Mn", "2c", 0, 0.5, 0.25], ["Fe", "2d", 0, 0.5, 0.75], ["C", "4e", 0, 0, 0.344]], "relaxed_in": "r²SCAN", "starting_structure": "a calculated one from the Alexandria database"}, "values": {"sites": {"La": {"Vzz_1e21_V_per_m2": -18.4, "asymmetry": 0.0, "isotope": "139La", "quadrupole_coupling_size_MHz": 91.8, "highest_NQR_line_MHz": 19.7}, "Mn": {"Vzz_1e21_V_per_m2": 4.14, "asymmetry": 0.0, "Vzz_axis": "along c", "isotope": "55Mn", "quadrupole_coupling_size_MHz": 33.1, "highest_NQR_line_MHz": 9.92}, "Fe": {"Vzz_1e21_V_per_m2": 0.26, "asymmetry": 0.0}, "C": {"Vzz_1e21_V_per_m2": -0.47, "asymmetry": 0.98}}}, "ground_state": {"method": "r²SCAN", "program": "dft", "energy_above_hull_meV_per_atom": 101, "magnetic_order": "ferromagnetic"}, "notes_on_the_results": {"notes": ["By Löwdin's projections, Mn's d orbitals hold 5.75 electrons, and dxy + dx²−y² − (dxz + dyz)/2 − dz² is −0.06, with z along the axis of Vzz. These counts move charge from anions to cations, so they compare only between sites with like neighbours, and to about 0.03 electron. A positive imbalance makes Vzz more positive, but uneven p orbitals, which aren't counted, often outweigh it.", "At La, Fe and C, a coarser mesh of k-points may change the gradient by up to a quarter, or by 0.04 × 10²¹ V/m² where it is small.", "Where the asymmetry is near 1, Vzz's sign and axis say little."]}, "run_times": {"this_property": ["r²SCAN single point with electric field gradients (5 atoms, 6,561 k-points, spin-polarised): 57 s on 16 vCPUs (AMD EPYC).", "r²SCAN single point with electric field gradients (5 atoms, 3,087 k-points, spin-polarised): 87 s on 4 vCPUs (AMD EPYC).", "r²SCAN single point (5 atoms, 1,728 k-points, spin-polarised): 72 s on 4 vCPUs (AMD EPYC).", "Together these used 26 vCPU-minutes."]}}